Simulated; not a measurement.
{"formula": "Co2ZnAl", "space_group": "Fm-3m", "property": "altermagnetism and spin splitting", "method": {"name": "r²SCAN", "program": "dft", "known_error": "Its classing of a given order agreed with a second analysis for all 137 antiferromagnets in our tests, so it is as sure as the calculated order and structure."}, "notes": ["In the calculated order, spins are opposed in half of the Co–Co pairs at 2.84 Å and in half at 4.02 Å. The real crystal's pattern can be another.", "The remaining notes are on the crystal's structure and ground state.", "r²SCAN puts the magnetic metals Cr, Fe and Co too low in energy beside many of their compounds, so one that has been made can seem unstable, most of all where that element is among its competing phases.", "r²SCAN can give a metal moments that are too large, or that the real one lacks, and can choose the wrong order."], "values": {"is_altermagnet": false, "largest_spin_moment_within_a_sphere_μB": 0.7}, "structure": {"cell": {"a": 5.685}, "sites": [["Co", "8c", 0.25, 0.25, 0.25], ["Zn", "4a", 0, 0, 0], ["Al", "4b", 0.5, 0.5, 0.5]], "relaxed_in": "r²SCAN", "starting_structure": "a calculated one from the Alexandria database"}, "ground_state": {"method": "r²SCAN", "program": "dft", "energy_above_hull_meV_per_atom": 96, "magnetic_order": "antiferromagnetic"}, "notes_on_the_results": {"notes": ["It isn't an altermagnet, since a translation takes one spin's atoms to the other's, which makes the two spins' bands the same at every k-point. None of the orders that were searched is one."]}}